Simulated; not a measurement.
{"formula": "RbZn4P3", "space_group": "P4/mmm", "property": "band gap", "method": {"name": "HSE06, without phonons or spin–orbit coupling, but for the values that name the coupling", "program": "dft"}, "caution": "The crystal's structure or ground state is in some doubt; see the notes after the results.", "values": {"band_gap_eV": 0.98, "gap_type": "direct", "valence_top_at": "Γ", "conduction_bottom_at": "Γ", "least_direct_gap_eV": 0.98, "band_gap_with_spin_orbit_eV": 0.96}, "structure": {"cell": {"a": 4.033, "c": 10.14}, "sites": [["Rb", "1a", 0, 0, 0], ["Zn", "4i", 0, 0.5, 0.3444], ["P", "1b", 0, 0, 0.5], ["P", "2h", 0.5, 0.5, 0.2175]], "relaxed_in": "r²SCAN", "starting_structure": "a measured one from the Crystallography Open Database"}, "ground_state": {"method": "r²SCAN", "program": "dft", "energy_above_hull_meV_per_atom": 0, "band_gap_eV": 0.48, "magnetic_order": "none"}, "notes_on_the_results": {"notes": ["The gap with spin–orbit coupling is HSE06's, less the 0.02 eV that the coupling takes from the gap in r²SCAN on this structure.", "The remaining notes are on the crystal's structure and ground state.", "Learned potentials relaxed some other structures of this formula and put them higher, and DFT didn't calculate them, so one may still be lower."], "on_the_method": {"known_error": "In our tests on 27 semiconductors to which it gave under 1 eV, HSE06 missed the measured gap by 0.2 eV on average."}}, "run_times": {"this_property": ["HSE06 single point with band energies (8 atoms, 147 k-points, bands at 2 k-points): 16 s on 16 vCPUs (AMD EPYC).", "r²SCAN+SOC single point with band energies (8 atoms, 100 k-points, with a search for the band edges over many further k-points): 7 s on 16 vCPUs (AMD EPYC).", "Together these used 6.1 vCPU-minutes.", "Of these, the runs added for a study of the band edges with spin–orbit coupling (methods run: r²SCAN+SOC) used 1.9 vCPU-minutes.", "A calculation may also rest on runs that weren't added for it."]}}